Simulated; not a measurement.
{"formula": "CeTh3N4", "space_group": "Cmmm", "property": "magnetic ground state among collinear orders", "method": {"name": "r²SCAN", "program": "dft", "known_error": "On compounds of Ce, Yb and the actinides in our tests, it told rightly whether a magnet has a net moment or is an antiferromagnet in 29 of 41, and gave moments to 30 of 43 that have no magnetic order. Its competing phases and elements may have used any of our builds. Put on one zero, their energies agreed within 0.13 meV per atom in nine of ten, but about one magnetic run in fifty ended in another state."}, "notes": ["The moments are spins alone, and a site's is that within a sphere whose radius is about 0.4 of its atom's shortest bond.", "The values with spin–orbit coupling rest on a further run, with no atom moved and the spins started along c. All the others leave it out. A small change in Ce's spin doesn't show that the coupling matters little.", "r²SCAN leaves the 4f electron of trivalent Ce at the Fermi level, which can make an insulator a metal. A partly filled 4f shell has several states in r²SCAN, and a calculation can end in one that is up to 0.1 eV per atom above the lowest.", "r²SCAN can give a metal moments that are too large, or that the real one lacks, and can choose the wrong order.", "The moment on Ce is the spin alone, without the orbital moment, which opposes the spin and is usually larger."], "caution": "Some of these results are doubtful; see the notes after them.", "values": {"magnetic_order": "antiferromagnetic", "kind_of_order_is_decided_in_this_method": true, "net_moment_μB_per_formula_unit": 0.0, "site_moments_μB": {"Ce": [0.7, -0.7]}, "with_spin_orbit": {"sizes_of_spin_moments_μB": {"Ce": 0.64}}, "without_it_on_the_same_k_points": {"sizes_of_spin_moments_μB": {"Ce": 0.67}}, "list_of_orders": [{"order": "the ground state's order (spins opposed in all of the Ce–Ce pairs at 3.65 Å and all at 6.31 Å)", "energy_meV_per_magnetic_atom": -4.8}, {"order": "spins opposed in all of the Ce–Ce pairs at 3.65 Å and half at 6.31 Å", "energy_meV_per_magnetic_atom": -3.2}, {"order": "spins opposed in half of the Ce–Ce pairs at 3.65 Å and 1/4 at 6.31 Å", "energy_meV_per_magnetic_atom": -1.0}, {"order": "parallel spins", "energy_meV_per_magnetic_atom": 0}]}, "structure": {"cell": {"a": 7.287, "b": 10.312, "c": 3.652}, "sites": [["Ce", "2a", 0, 0, 0], ["Th", "2b", 0.5, 0, 0], ["Th", "4f", 0.25, 0.25, 0.5], ["N", "4h", 0.2554, 0, 0.5], ["N", "4i", 0, 0.2524, 0]], "relaxed_in": "r²SCAN", "starting_structure": "a calculated one from the Alexandria database"}, "ground_state": {"method": "r²SCAN", "program": "dft", "energy_above_hull_meV_per_atom": 1}, "notes_on_the_results": {"notes": ["By their coarse meshes of k-points, the list's energies can be several meV off.", "Spins are opposed in all of the Ce–Ce pairs at 3.65 Å.", "This is the lowest state found from nine collinear starts. The list's distances and energies, per Ce, are from rougher runs with fewer k-points, on the structure relaxed from parallel spins. With the full k-points, and relaxed only where that promised a gain, this state lies 4.8 meV per Ce below parallel spins. Relaxing this order promised next to no gain, so its structure is the one to which the parallel start relaxed. The list leaves out further states, from +2.3 up."]}}